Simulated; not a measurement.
{"formula": "Rb5BiO4F2", "space_group": "Amm2", "property": "effective masses", "method": {"name": "r²SCAN+rVV10 without spin–orbit coupling or phonons, as the bare bands' conductivity masses, averaged over each edge's carriers at 300 K", "program": "The DFT code and BoltzTraP2 26.3.1", "known_error": "We have no test on bands as narrow as its holes', whose masses depend strongly on the functional, and whose real carriers often hop as small polarons, while in our tests the electrons' masses of 12 semiconductors were 8% off HSE06's."}, "notes": ["A carrier's mass is the harmonic mean over directions.", "The distance to the next band is the least at one k-point, among the states within 0.1 eV of the edge.", "Spin–orbit coupling on its heavy atoms can change the masses markedly.", "Values are capped at 50 mₑ. A heavier mass is only rough, and the interpolation's noise can make it far too light.", "The remaining notes are on the crystal's structure and ground state.", "The gap in r²SCAN+rVV10 is typically 20 to 30% too narrow, by our tests."], "values": {"electron_mass_mₑ": 0.92, "electron_masses_by_direction_mₑ": {"along b": 0.81, "along c": 0.86, "along a": 1.1}, "electron_density_of_states_mass_mₑ": 0.87, "effective_density_of_conduction_states_at_300_K_per_cm3": 2.1e+19, "conduction_bottom_at": "Γ", "distance_to_the_next_conduction_band_eV": 2.44, "hole_mass_mₑ": 7.0, "hole_masses_by_direction_mₑ": {"along a": 2.5, "along b": "over 50", "along c": "over 50"}, "hole_density_of_states_mass_mₑ": 12, "effective_density_of_valence_states_at_300_K_per_cm3": 1.1e+21, "valence_top_at": "Γ", "distance_to_the_next_valence_band_eV": 0.0}, "structure": {"cell": {"a": 8.152, "b": 10.212, "c": 6.613}, "sites": [["Rb", "2a", 0, 0, 0], ["Rb", "8f", 0.2558, 0.1839, 0.4906], ["Bi", "2b", 0.5, 0, -0.0059], ["O", "4c", 0.3011, 0, 0.1715], ["O", "4e", 0.5, 0.1564, 0.8106], ["F", "4d", 0, 0.2149, 0.7539]], "relaxed_in": "r²SCAN+rVV10", "starting_structure": "a calculated one from the Alexandria database"}, "ground_state": {"method": "r²SCAN+rVV10", "program": "dft", "energy_above_hull_meV_per_atom": 48, "magnetic_order": "none"}, "notes_on_the_results": {"notes": ["Holes, whose edge lies at Γ: 2.50 mₑ along a, 58 along b and 110 along c, with a harmonic mean of 7.03. Their density-of-states mass, with all bands and valleys, is 12.1 mₑ. At the edge's own wavevector, the next band lies 0.05 eV lower. Among the states within 0.1 eV of the edge, that vertical distance falls to zero."]}, "run_times": {"this_property": ["r²SCAN+rVV10 single point with band energies, 5 runs (12 atoms, 45 k-points): from 9 s (bands at 42 k-points) to 45 s (bands at 239 k-points) on 16 vCPUs, summing to 2.4 min.", "BoltzTraP2, band interpolation and Boltzmann transport (12 atoms, 9 bands, 507 irreducible k-points): 6 s on 4 vCPUs (AMD EPYC).", "Together these used 38 vCPU-minutes."]}}